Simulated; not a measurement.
{"material": "amorphous La₃₉Si₃₂Al₂₉ oxynitride with 47% N", "family": "silicate glasses and oxynitrides", "design": {"base": "Si", "second": "Al", "second_percent": 29, "third": "La", "third_percent": 39, "fourth": null, "fourth_percent": 0, "nitrogen": 47}, "nominal_atomic_percent": {"Al": 12.37, "La": 16.64, "N": 26.95, "O": 30.39, "Si": 13.65}, "method": "One cell of this glass, which learned potentials quenched from the melt and DFT then relaxed. One cell's values scatter about the glass's. Springs kept the hot anions from pairing. So fast a quench leaves more disorder than a real glass has, and the composition may really crystallise or unmix. VASP then calculated the cells in r²SCAN+rVV10 at one k-point, without spin. A cell counts as relaxed if no force is over 0.15 eV/Å. A learned potential proposes how the ions follow a strain or a field, and directions in which it slides are pinned. That can leave one cell's modulus a fifth too high. The moduli are Voigt's averages, an upper bound. Neighbours are counted within 1.32 times the cation's usual distance to its three nearest anions, and their means are over the cations. The mean bond length averages each kind of bond's median. The formation energy is from the elements' crystals and molecules, whose runs had their own cutoff and k-meshes, with no correction. The electrons' responses are plain r²SCAN's. The spectrum is of independent electrons on a finer mesh, with the empty bands raised by HSE06's shift. Tauc's line is fitted where α is 30,000 to 200,000 per cm, and no gap is given where it ends well below the cells' lowest transitions. The index is at 633 nm, from ε∞ in a finite field, with that spectrum's dispersion.", "check_against_measurements": {"summary": "Against measurements on dense films and bulk glasses of oxides and oxynitrides, this method's mean error, and its root-mean-square error in a change, were: density 1% low and 5% (45 cases); Young's modulus 18% low and 21% (29 cases); index 1% high and 3% (34 cases); dielectric constant κ 3% low and 37% (76 cases); Tauc gap 13% low and 23% (31 cases, and 1 with no value). Over amorphous materials of all sorts, they were 1% high and 2% for 50 bond lengths, and 1% high and 13% for 53 coordination numbers. No formation energy or thermal conductivity was compared.", "properties": {"density": {"bar": "met", "least_change_taken_as_resolved": "12%"}, "Young's modulus": {"bar": "missed, with an error in a change of 21% (23% among films), against a bar of 11% and 64% for predicting no change", "least_change_taken_as_resolved": "26%"}, "refractive index": {"bar": "missed, with an error in a change of 4.1% among films, against a bar of 3.5% and 19% for predicting no change", "least_change_taken_as_resolved": "7%"}, "dielectric constant κ": {"bar": "missed, with an error in a change of 37% (45% among films), against a bar of 15% and 90% for predicting no change", "least_change_taken_as_resolved": "45%"}, "Tauc gap": {"bar": "missed, with an error in a change of 23%, against a bar of 9% and 39% for predicting no change", "least_change_taken_as_resolved": "26%"}, "mean bond length": {"bar": "missed, with an error in a change of 2.7% among films, against a bar of 2% and 22% for predicting no change", "least_change_taken_as_resolved": "4%"}, "mean coordination number": {"bar": "missed, with an error in a change of 13% (15% among films), against a bar of 10% and 69% for predicting no change", "least_change_taken_as_resolved": "17%"}}}, "known_limit": "In the comparison with measurements, five of nine films with much La or Zr had a calculated κ of 1.6 to 1.8 times the measured one, though two of LaLuO₃ had a third too little. So a rise in κ that comes from adding either may not be real.", "atoms_in_the_cell": {"Al": 12, "La": 17, "N": 27, "O": 31, "Si": 14}, "density_g_per_cm3": 4.625, "youngs_modulus_gpa": 101.437, "mean_coordination": 5.093, "mean_bond_length_angstrom": 2.177, "formation_energy_ev_per_atom": -2.43, "bulk_modulus_gpa": 77.47, "shear_modulus_gpa": 39.569, "failures": [], "structure_from_the_learned_potential": {"cubic_cell_side_angstrom": 11.258, "positions_angstrom": {"Al": [[6.584, 9.483, 7.122], [1.631, 7.542, 5.776], [1.196, 3.052, 1.754], [9.795, 7.875, 10.149], [6.84, 9.397, 3.395], [9.847, 2.099, 0.635], [7.832, 1.725, 2.838], [4.051, 6.241, 4.447], [3.086, 1.411, 3.646], [5.236, 7.153, 1.608], [3.604, 10.289, 7.935], [10.631, 10.778, 11.202]], "La": [[10.623, 2.554, 4.279], [9.042, 7.455, 2.388], [1.688, 4.463, 6.639], [6.964, 4.821, 3.378], [7.623, 9.787, 0.318], [5.306, 3.104, 8.584], [0.736, 9.139, 8.534], [8.963, 0.312, 8.278], [4.805, 2.028, 0.785], [5.61, 0.59, 5.242], [3.65, 9.705, 11.178], [9.434, 6.653, 5.999], [3.451, 6.451, 9.248], [0.938, 10.636, 4.872], [1.951, 1.624, 9.616], [11.058, 4.756, 10.06], [1.312, 6.025, 2.944]], "N": [[9.405, 8.952, 8.662], [5.142, 9.459, 4.088], [7.167, 7.644, 7.365], [8.457, 8.924, 4.288], [7.415, 0.022, 3.456], [0.39, 10.647, 1.475], [4.392, 2.615, 3.156], [7.045, 2.911, 1.631], [4.802, 9.577, 6.736], [4.415, 0.286, 8.963], [3.046, 8.1, 4.595], [5.251, 6.84, 11.05], [2.91, 4.802, 4.455], [1.443, 1.599, 2.831], [2.753, 0.63, 0.408], [2.846, 10.641, 2.885], [7.967, 7.313, 10.213], [5.276, 6.951, 5.567], [7.643, 10.763, 6.31], [1.974, 11.101, 7.461], [6.738, 8.34, 1.906], [3.269, 0.742, 5.276], [10.088, 8.972, 0.342], [4.726, 5.672, 2.784], [7.65, 5.63, 1.149], [7.28, 5.039, 6.09], [6.862, 9.828, 9.022]], "O": [[11.222, 6.986, 9.788], [0.101, 11.098, 9.66], [6.773, 4.52, 10.399], [0.951, 1.831, 5.874], [0.314, 2.568, 0.276], [10.548, 4.141, 6.064], [1.617, 8.53, 0.214], [9.943, 0.127, 4.916], [0.102, 4.146, 2.61], [2.94, 2.515, 7.47], [3.842, 8.259, 1.954], [9.244, 0.581, 11.169], [9.103, 3.513, 11.167], [6.061, 2.593, 6.381], [2.349, 6.759, 7.145], [0.21, 8.043, 2.511], [2.64, 4.116, 1.735], [0.553, 6.347, 5.089], [3.098, 8.922, 9.032], [9.516, 1.877, 2.34], [5.818, 11.155, 11.184], [8.582, 2.762, 7.075], [9.612, 5.141, 8.177], [5.252, 5.545, 7.942], [7.883, 2.777, 4.489], [10.809, 2.818, 8.464], [6.965, 1.269, 9.185], [8.981, 5.874, 3.932], [0.512, 8.813, 6.183], [1.841, 4.73, 9.04], [3.9, 3.022, 10.271]], "Si": [[4.616, 8.53, 5.451], [6.239, 6.24, 6.813], [9.88, 3.708, 7.489], [1.811, 0.248, 1.765], [0.387, 8.948, 1.174], [8.514, 10.568, 4.799], [2.357, 1.259, 6.572], [3.66, 9.217, 3.263], [7.426, 3.355, 6.028], [6.822, 6.204, 10.941], [5.954, 0.013, 9.497], [3.729, 4.182, 3.037], [7.665, 4.018, 0.5], [7.822, 8.304, 8.805]]}}, "structure_relaxed_by_dft": {"cubic_cell_side_angstrom": 11.238, "positions_angstrom": {"Al": [[6.601, 9.487, 7.123], [1.621, 7.528, 5.799], [1.181, 3.042, 1.732], [9.799, 7.81, 10.148], [6.823, 9.387, 3.393], [9.807, 2.074, 0.64], [7.786, 1.734, 2.848], [4.031, 6.237, 4.425], [3.075, 1.399, 3.618], [5.216, 7.129, 1.608], [3.641, 10.276, 7.952], [10.602, 10.761, 11.157]], "La": [[10.592, 2.538, 4.27], [9.05, 7.483, 2.401], [1.695, 4.429, 6.626], [6.971, 4.865, 3.382], [7.615, 9.745, 0.321], [5.323, 3.093, 8.555], [0.77, 9.128, 8.538], [9.012, 0.393, 8.287], [4.789, 2.07, 0.752], [5.576, 0.578, 5.251], [3.694, 9.687, 11.194], [9.412, 6.682, 6.02], [3.422, 6.397, 9.281], [0.921, 10.561, 4.781], [1.949, 1.68, 9.559], [11.007, 4.678, 10.067], [1.23, 5.995, 2.967]], "N": [[9.46, 8.846, 8.622], [5.124, 9.438, 4.078], [7.154, 7.637, 7.352], [8.45, 8.925, 4.275], [7.382, 0.029, 3.48], [0.379, 10.658, 1.449], [4.372, 2.603, 3.142], [7.007, 2.92, 1.638], [4.818, 9.565, 6.734], [4.477, 0.334, 8.911], [3.019, 8.098, 4.604], [5.236, 6.842, 11.024], [2.889, 4.803, 4.433], [1.434, 1.591, 2.811], [2.752, 0.647, 0.359], [2.864, 10.617, 2.809], [7.959, 7.303, 10.198], [5.246, 6.935, 5.56], [7.646, 10.768, 6.314], [2.004, 11.074, 7.491], [6.707, 8.318, 1.912], [3.225, 0.645, 5.221], [10.09, 8.956, 0.332], [4.729, 5.65, 2.775], [7.652, 5.636, 1.143], [7.262, 5.052, 6.07], [6.901, 9.823, 9.012]], "O": [[11.236, 6.888, 9.95], [0.054, 11.093, 9.599], [6.749, 4.514, 10.384], [0.959, 1.82, 5.854], [0.296, 2.531, 0.269], [10.535, 4.104, 6.069], [1.645, 8.554, 0.209], [9.932, 0.146, 4.904], [0.052, 4.134, 2.546], [2.989, 2.489, 7.386], [3.812, 8.202, 1.965], [9.204, 0.572, 11.119], [9.075, 3.494, 11.161], [5.995, 2.622, 6.326], [2.319, 6.762, 7.188], [0.254, 8.088, 2.53], [2.614, 4.122, 1.727], [0.545, 6.325, 5.119], [3.152, 8.905, 9.054], [9.468, 1.845, 2.337], [5.841, 11.149, 11.168], [8.512, 2.763, 7.051], [9.589, 5.111, 8.179], [5.229, 5.547, 7.942], [7.864, 2.799, 4.471], [10.68, 2.7, 8.456], [7.002, 1.311, 9.184], [9.024, 5.898, 3.932], [0.489, 8.8, 6.183], [1.792, 4.611, 9.005], [3.886, 3.083, 10.23]], "Si": [[4.604, 8.521, 5.449], [6.217, 6.242, 6.802], [9.834, 3.676, 7.477], [1.813, 0.263, 1.719], [0.404, 8.965, 1.16], [8.488, 10.571, 4.803], [2.358, 1.211, 6.533], [3.643, 9.194, 3.253], [7.379, 3.372, 5.991], [6.811, 6.202, 10.92], [6.003, 0.034, 9.478], [3.719, 4.175, 3.027], [7.643, 4.019, 0.512], [7.85, 8.281, 8.781]]}}, "run_times": ["melt and quench on the learned potential PET-MAD-S 1.6 (with VASP's single points, to correct its pressure), 6 runs (101 to 103 atoms): 6,957 to 11,272 s each on 4 vCPUs (AMD EPYC).", "r²SCAN+rVV10 relaxation in VASP, 6 runs (101 to 103 atoms): 477 to 1,754 s each on 16 vCPUs (AMD EPYC, Intel Xeon).", "r²SCAN response to a field in VASP, 4 runs (101 to 103 atoms): 2,200 to 3,577 s each on 16 vCPUs (AMD EPYC).", "r²SCAN+rVV10 force constants in VASP, 4 runs (101 to 103 atoms): 580 to 1,384 s each on 16 vCPUs (AMD EPYC, Intel Xeon).", "r²SCAN+rVV10 elastic constants in VASP, 6 runs (101 to 103 atoms): 1,128 to 2,119 s each on 16 vCPUs (AMD EPYC, Intel Xeon).", "HSE06 levels in VASP, 4 runs (101 to 103 atoms): 283 to 389 s each on 16 vCPUs (AMD EPYC, Intel Xeon).", "r²SCAN optical spectrum in VASP, 4 runs (101 to 103 atoms): 677 to 1,428 s each on 16 vCPUs (AMD EPYC, Intel Xeon)."]}